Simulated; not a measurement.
{"property": "XPS core-level shifts at a defect", "host": "bulk 2H-MoS₂", "formula": "MoS2", "space_group": "P6_3/mmc", "defect": "F on a site of S next to O on a site of S", "symbol": "F_S–O_S(-1)", "charge": -1, "series": ["Core-level shifts of F in bulk 2H-MoS₂", "Core-level shifts of O in bulk 2H-MoS₂", "Core-level shifts of the host's atoms around a guest on a site of S next to O on a site of S in bulk 2H-MoS₂"], "method": "Every value is calculated by DFT, and not measured, in the plane-wave PAW program VASP 6.6.1. The cell has 120 sites, on the measured lattice (Physical Review B 65, 0921051, 2002), with one mean-value k-point, a cutoff of 410 eV and the PAW files F, Mo_sv, O and S_GW. The start is the lowest state of this charge in an earlier search of many sites, shapes and spins, in r²SCAN and HSE06. Its relaxation is in the meta-GGA r²SCAN, as a closed shell. That state's bonds, charges and core levels are used to choose at most three atoms, within 5.5 Å of the defect. On that structure, r²SCAN, the screened hybrid HSE06 and the GGA PBEsol give each one's binding energy as the difference of two total energies (ΔSCF), without and with a whole core hole. Its electron leaves the cell, the valence electrons relax, and the atoms and the other core electrons are held. The hole has no spin, and there is no spin–orbit coupling. Such an energy holds a constant of the PAW file, so only its shift is given, from a reference in the same supercell. Our own code aligns each cell with the perfect one by its far atoms' core levels, and takes out the potential of a charged defect's images, as Kumagai and Oba's point charges (Phys. Rev. B 89, 195205) in the crystal's calculated static permittivity. Bader charges are from critic2, with the smooth valence density summed in the whole density's basins, so they can differ from all-electron ones. The warm-ups start from neutral atoms' density, which in a charged cell draws a harmless warning from VASP's mixer (BRMIX).", "definitions": "A positive shift is to a higher binding energy. It's that between two peaks of one sample, with one Fermi level, in the limit of few defects. A defect that moves the Fermi level also moves all the peaks together, which isn't counted. A charged defect's own potential is counted, with no screening by free carriers or by a nearby defect of the other sign. The initial-state part is from the Kohn–Sham core level in the ground state, and the screening part is the rest, which is negative where the electrons screen the hole better than at the reference. The final state is the one that an SCF with a closed shell reached, and there are no satellites, widths or intensities. Few atoms lie beside a dilute defect, so a shift doesn't show that its peak could be seen. A small v is a vacancy.", "lab_check": "This method missed its lab check, whose mark was a mean miss of 25%. On 36 shifts of a host's atom with one or two known bonds changed, r²SCAN's mean miss was 0.63 eV, or 56% of the measured shifts' mean size (59% in HSE06 and 52% in PBEsol). Of the 34 that were measured at 0.3 eV or more, it gave 33 the right sign and 1 almost no shift, but it gave the smaller shift of Si–H in silicon the wrong sign. All are lines of O, C, Si, Ge or As, so no metal's line was checked, and none was measured at a lone defect in a bulk crystal. They are of the same bond at a surface, at an interface or in a film, where its strain, screening and charge differ. Our shift was too large in 13 of the 14 where our defect was charged (mostly O–H), and too small in 15 of the 22 where it was neutral. On 6 shifts between two forms of a guest, mostly in heavily doped or implanted samples, r²SCAN's mean miss was 2.55 eV (89%), with every sign right. Most of that miss is from two shifts in SiO₂ between forms of opposite charge, which it made about 2.5 times too large.", "known_error": "In our tests in r²SCAN, a cell about twice as large moved 35 shifts at 16 charged defects by a mean 0.02 eV (1.5% of their mean size) and at most 0.08, and 12 shifts at 6 neutral ones by a mean 0.04 eV (6%) and at most 0.15, at a deep defect in silicon. A cutoff of 600 eV with harder PAW files for the light elements moved 20 shifts by a mean 0.01 eV (0.7%). Like atoms' core levels in the perfect cells differ by up to 0.04 eV, and mostly by under 0.01, so a shift of under 0.1 eV means little. Searching 61 defects again, with three times the random moves, found a lower state at 7 of their 183 stable charges (4%).", "notes": ["In our test on one pair of gas molecules, the frozen core of this PAW file for Mo made the Mo 3d shift 7% larger than all-electron ΔSCF's in PySCF."], "lines": [{"line": "F 1s", "atom": "F1", "which": "the defect's own F", "neighbours_in_r²SCAN": "2 Mo at 2.14 Å and 1 O at 2.55 Å", "Bader_charge_in_r²SCAN_e": -0.72, "against": "the line of F_S(-1) in the same crystal", "shift_eV": {"r²SCAN": 0.38, "HSE06": 0.35, "PBEsol": 0.38}, "agreement_between_methods": "The three methods agree on the sign. They span 0.03 eV, or 8% of their mean size.", "parts_in_r²SCAN_eV": {"initial_state": 0.27, "screening": 0.11}, "alignment_and_images_included_in_r²SCAN_eV": -0.07, "reference_sites_in_r²SCAN": [{"neighbours": "2 Mo at 2.16 Å and 2 S at 2.80 Å", "Bader_charge_e": -0.73}]}, {"line": "O 1s", "atom": "O2", "which": "the defect's own O", "neighbours_in_r²SCAN": "3 Mo at 1.99 to 2.06 Å and 1 F at 2.55 Å", "Bader_charge_in_r²SCAN_e": -1.07, "against": "the line of O_S(0) in the same crystal", "shift_eV": {"r²SCAN": -0.28, "HSE06": -0.32, "PBEsol": -0.29}, "agreement_between_methods": "The three methods agree on the sign. They span 0.04 eV, or 13% of their mean size.", "parts_in_r²SCAN_eV": {"initial_state": -0.38, "screening": 0.1}, "alignment_and_images_included_in_r²SCAN_eV": -0.31, "reference_sites_in_r²SCAN": [{"neighbours": "3 Mo at 2.06 to 2.07 Å", "Bader_charge_e": -1.03}]}, {"line": "Mo 3d", "atom": "Mo4", "which": "the Mo whose bonds the defect changes most, or one of several such, which is on or near a site of its own, 2.1 Å from the nearest part of the defect", "neighbours_in_r²SCAN": "1 O at 2.06 Å, 1 F at 2.14 Å and 4 S at 2.38 to 2.41 Å", "Bader_charge_in_r²SCAN_e": 1.45, "against": "the line of Mo in the perfect crystal", "note": "With the hole the lowest empty level lies only 0.19 eV in r²SCAN and 0.11 eV in PBEsol above the highest filled one, at this k-point. So some charge may have fallen towards that hole, or another final state may lie close by, and this shift is less sure.", "shift_eV": {"r²SCAN": -0.2, "HSE06": -0.25, "PBEsol": -0.15}, "agreement_between_methods": "The three methods agree on the sign. They span 0.10 eV, or 50% of their mean size.", "parts_in_r²SCAN_eV": {"initial_state": -0.05, "screening": -0.15}, "alignment_and_images_included_in_r²SCAN_eV": -0.37, "reference_sites_in_r²SCAN": [{"neighbours": "6 S at 2.40 Å", "Bader_charge_e": 1.26}]}], "structure_in_r²SCAN": {"shape": "One F lies 0.40 Å from a 3-fold site of S, with 2 Mo at 2.14 Å and 1 O at 2.55 Å. One O lies 0.57 Å from a 3-fold site of S, with 3 Mo at 1.99 to 2.06 Å and 1 F at 2.55 Å. Those two atoms are 2.55 Å apart.", "largest_force_eV_per_Å": 0.02, "triplet_above_the_closed_shell_at_this_structure_and_k_point_eV": 0.14, "nearest_and_most_shifted_atoms": {"columns": "atom, x, y and z (Å from the defect's middle), Bader charge (e), and initial-state shift (eV; F 1s, Mo 3d, O 1s and S 2p) from its own site in the perfect crystal, or for one of the defect's own atoms from its reference", "rows": ["F1 0.188 -0.110 -1.259 -0.72 +0.27", "O2 -0.188 0.110 1.259 -1.07 -0.38", "Mo3 -1.744 1.012 0.401 +1.34 -0.94", "Mo4 1.374 0.931 0.189 +1.45 -0.05", "Mo5 -0.119 -1.655 0.190 +1.45 -0.05", "S6 1.427 -2.660 -1.310 -0.62 -0.28", "S7 3.023 0.095 -1.306 -0.62 -0.28", "S8 1.410 2.736 1.783 -0.65 -0.32", "S9 -1.661 -2.591 1.783 -0.65 -0.33", "S10 -1.724 -2.603 -1.307 -0.65 -0.38", "S11 1.397 2.795 -1.306 -0.65 -0.38", "S12 2.939 0.102 1.805 -0.63 -0.28", "S13 1.382 -2.601 1.802 -0.63 -0.28", "S14 -3.328 0.072 1.887 -0.65 -0.54", "S15 -1.727 2.853 1.885 -0.65 -0.53", "S16 -3.251 0.140 -1.235 -0.66 -0.45", "S17 -1.742 2.750 -1.241 -0.66 -0.46", "Mo18 -3.307 -1.711 0.280 +1.25 -0.40", "Mo19 -4.908 1.009 0.308 +1.24 -0.41", "Mo20 -3.323 3.751 0.304 +1.24 -0.43"]}, "references": {"F_S(-1)": "One F lies 0.46 Å from a 3-fold site of S, with 2 Mo at 2.16 Å and 2 S at 2.80 Å.", "O_S(0)": "One O lies 0.50 Å from a 3-fold site of S, with 3 Mo at 2.06 to 2.07 Å."}, "primitive_cell_Å": ["3.1690 0.0000 0.0000", "-1.5845 2.7444 0.0000", "0.0000 0.0000 12.3240"], "supercell_matrix": [[4, 0, 0], [0, -1, -1], [3, 5, 0]], "nearest_image_Å": 12.7}, "run_times": ["r²SCAN relaxation in VASP, with core levels and a triplet's single point, 3 runs (120 atoms): 578 to 1,746 s each on 16 vCPUs (AMD EPYC, Intel Xeon).", "r²SCAN relaxation of the perfect cell in VASP, with core levels (120 atoms): 295 s on 16 vCPUs (AMD EPYC).", "r²SCAN single point in VASP, and its Bader charges in critic2, 4 runs (120 atoms): 214 to 639 s each on 16 vCPUs (AMD EPYC, Intel Xeon).", "r²SCAN single points without a core hole and with each, in VASP, from a semilocal warm-up, 5 runs (120 atoms): 505 to 2,366 s each on 16 vCPUs (AMD EPYC, Intel Xeon).", "HSE06 single point without a core hole, in VASP, from a semilocal warm-up, 4 runs (120 atoms): 966 to 1,163 s each on 16 vCPUs (AMD EPYC, Intel Xeon).", "HSE06 single point with a core hole, in VASP, from a semilocal warm-up, 7 runs (120 atoms): 1,043 to 1,817 s each on 16 vCPUs (AMD EPYC, Intel Xeon).", "PBEsol single points without a core hole and with each, in VASP, from a semilocal warm-up, 5 runs (120 atoms): 191 to 1,880 s each on 16 vCPUs (AMD EPYC, Intel Xeon).", "PBEsol single point without a core hole, in VASP, from a semilocal warm-up (120 atoms): 118 s on 16 vCPUs (AMD EPYC)."]}